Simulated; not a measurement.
{"formula": "BaGeS2", "space_group": "P2_1/c", "property": "band gap", "method": {"name": "HSE06, without phonons or spin–orbit coupling, but for the values that name the coupling", "program": "dft", "known_error": "In our tests on 150 semiconductors to which it gave 1 to 4 eV, HSE06 missed the measured gap by 0.3 eV on average, and was up to about 1 eV too narrow in ionic ones."}, "notes": ["Coordinates of k are in the reciprocal axes of the conventional cell."], "structure": {"cell": {"a": 5.904, "b": 11.855, "c": 6.196, "beta": 98.94}, "sites": [["Ba", "4e", 0.0835, 0.1156, 0.2594], ["Ge", "4e", 0.4335, 0.6381, 0.6931], ["S", "4e", 0.172, 0.124, 0.7716], ["S", "4e", 0.3894, 0.6706, 0.0699]], "relaxed_in": "r²SCAN+rVV10", "starting_structure": "a calculated one from the Open Quantum Materials Database"}, "values": {"band_gap_eV": 2.61, "gap_type": "direct", "valence_top_at": "zone-boundary point k = (0.5, 0, 0)", "conduction_bottom_at": "zone-boundary point k = (0.5, 0, 0)", "least_direct_gap_eV": 2.61, "band_gap_with_spin_orbit_eV": 2.6}, "ground_state": {"method": "r²SCAN+rVV10", "program": "dft", "energy_above_hull_meV_per_atom": 101, "band_gap_eV": 2.17, "magnetic_order": "none"}, "notes_on_the_results": {"notes": ["The gap with spin–orbit coupling is HSE06's, less the 0.01 eV that the coupling takes from the gap in r²SCAN on this structure."]}, "run_times": {"this_property": ["HSE06 single point with band energies (16 atoms, 24 k-points, bands at 5 k-points): 18 s on 32 vCPUs (AMD EPYC).", "r²SCAN single point (16 atoms, 24 k-points): 15 s on 4 vCPUs (AMD EPYC).", "r²SCAN single point (16 atoms, 84 k-points): 10 s on 16 vCPUs (AMD EPYC).", "r²SCAN single point with band energies (16 atoms, 24 k-points, bands at 77 k-points): 16 s on 16 vCPUs (Intel Xeon).", "r²SCAN single point with band energies (16 atoms, 24 k-points, bands at 11 k-points): 16 s on 4 vCPUs (AMD EPYC).", "r²SCAN+SOC single point with band energies (16 atoms, 24 k-points, with a search for the band edges over many further k-points): 23 s on 16 vCPUs (AMD EPYC).", "Together these used 25 vCPU-minutes.", "Of these, the runs added for a study of the band edges with spin–orbit coupling (methods run: r²SCAN, r²SCAN+SOC) used 15 vCPU-minutes.", "A calculation may also rest on runs that weren't added for it."]}}